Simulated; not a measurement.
{"formula": "La2Ni3Ru", "space_group": "R-3m", "property": "surface energy and work function", "of": {"face": "(0 1 -1 2)", "terminations": ["half a plane of La, with 2 Ni at 0.93 Å beneath it as cut", "half a plane of La, with NiRu at 0.92 Å beneath it as cut"]}, "method": {"name": "r²SCAN on a slab", "program": "dft", "known_error": "In our r²SCAN tests, work functions were 0.2 eV too low on average and up to 0.7 (37 faces of 16 crystals), and five elements' mean surface energies within 21% of measurement; compounds' are untested."}, "notes": ["The slab has no spin, so any moment that Ni would take up at the face is left out.", "The surface stress is rough: in our test on one face of a metal, it went from 0.8 to 1.9 N/m with the mesh and the thickness.", "The cut leaves half of one plane on each side, and a face that ends in a whole plane can have very different values.", "The cut breaks 27.5 La–Ni (3.05 to 3.13 Å), 9.2 La–Ru (3.02 Å), 7.3 La–La (3.17 to 3.28 Å), 7.3 Ni–Ni (2.57 Å) and 7.3 Ni–Ru (2.65 Å) bonds per nm², for the two new faces together.", "The slab's two sides differ, so its energy and stress are their means, and any pair of numbers is in the order of the terminations.", "The slab is bare and stoichiometric. A learned potential (PET-OMat) chose its cut and starting positions, from which r²SCAN relaxed it, with its middle held. A reconstruction may have been missed, and no other thickness was tried."], "caution": "Some of these results are doubtful; see the notes after them.", "structure": {"cell": {"a": 5.142, "c": 13.176}, "sites": [["La", "6c", 0, 0, 0.3755], ["Ni", "9d", 0.5, 0, 0.5], ["Ru", "3a", 0, 0, 0]], "relaxed_in": "r²SCAN", "starting_structure": "a guess, made by putting other elements into another crystal's structure, and relaxing or resizing it with learned potentials", "slab": {"atoms": 48, "thickness_A": 14.8, "surface_cell": {"a": 7.39, "b": 7.39, "gamma": 88.3}}}, "values": {"mean_surface_energy_J_per_m2": 1.19, "work_function_eV": [3.0, 2.97], "mean_tensile_surface_stress_averaged_over_directions_N_per_m": 2.0, "outer_atoms_move_out_from_slab_middle_A": [{"La": -0.25}, {"La": -0.47}]}, "ground_state": {"method": "r²SCAN", "program": "dft", "energy_above_hull_meV_per_atom": 11, "magnetic_order": "none"}, "notes_on_the_results": {"notes": ["Relaxing moves La atoms by up to 2.6 Å, so the values are of a face that has rearranged, and may no longer end as it was cut.", "Another cut of this face gives 1.28 J/m², as the mean of its two sides.", "Another cut of this face gives 1.32 J/m²."]}, "run_times": {"this_property": ["The learned potential PET-OMat, first guess at the structure, which DFT may not use (6 atoms): 9 s on 4 vCPUs (AMD EPYC).", "The learned potential PET-OMat, screening and relaxations of candidate slabs, 3 runs (at most 112 atoms): from 46 s (1 face) to 5.5 min (12 faces) on 16 vCPUs (Intel Xeon), summing to 7.2 min.", "r²SCAN relaxation in a fixed cell, 7 runs (cell with vacuum): from 30 s (24 atoms, 64 k-points, 5 steps) to 4.7 min (48 atoms, 40 k-points, 10 steps) on 16 vCPUs, summing to 17 min.", "r²SCAN single point, 11 runs: from 30 s (24 atoms, 121 k-points, cell with vacuum) to 2.3 min (48 atoms, 77 k-points, cell with vacuum) on 16 vCPUs (AMD EPYC), summing to 14 min.", "r²SCAN single point, 3 runs (6 atoms): from 50 s (1,815 k-points) to 2.6 min (2,178 k-points) on 4 vCPUs, summing to 5.0 min.", "Together these used 11 vCPU-hours.", "These runs were for 7 cuts of its faces together."]}}